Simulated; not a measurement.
{"formula": "CuInO2", "space_group": "R-3m", "property": "band gap's change with temperature", "method": {"name": "the non-adiabatic theory of Allen, Heine and Cardona, with r²SCAN's electrons and harmonic phonons from displaced atoms in a supercell", "program": "VASP 6.6.1, with our DFT code for the Born charges and the electronic permittivity; UPET 0.3.1 for the learned potentials; phonopy 4.13.0 to test the phonons; and our own scripts for the force constants, the longest polar waves and Fröhlich's estimate", "known_error": "In our tests on tetrahedral group IV, III–V and II–VI semiconductors, 12 slopes near 300 K were typically 12% off measurement, mostly too gentle, and 15 zero-point shifts 40% off (most against the values in Miglio et al., arXiv:2011.12765), mostly too large in size, but other crystals may err far more: in LiH the method missed nearly all of the gap's measured fall from 0 to 300 K."}, "notes": ["Each shift, and each change of the cell, is from the static crystal, whose atoms are at rest. A band edge's shift is positive upward in energy. The edges' wave vectors are the ground state's, and a real or warm crystal may order its valleys otherwise. Excitons, spin–orbit coupling and the phonons' anharmonicity are left out.", "The phonons were calculated in one supercell, of 108 atoms and with one wave vector for its electrons, and interpolated to a mesh of 22×22×22, with a correction for longer polar waves.", "A broadening of the levels by 20 meV leaves the polar phonons' part of the slope unsure by about 20%, and usually too steep.", "The real gap of some compounds of Cu widens with warming. If this is such a crystal, even the slope's sign may be wrong. After our tests, and with our DFT code, this method gave PbTe +0.03 meV/K in all and −0.08 at a fixed lattice, against a measured +0.3 to +0.5 (quoted in arXiv:1809.02643).", "Fröhlich's binding, αħω, is what the field of the polar phonons alone would give a carrier at its band edge, and is only for comparison. Its mass is the square of the mean of √m over directions and over the edge's bands, a polar phonon's energy from the edge.", "A band edge's k is in the reciprocal vectors of the cell that is given.", "The remaining notes are on the crystal's structure and ground state.", "r²SCAN binds monovalent Cu in oxides too weakly against divalent Cu and the metal, by about 0.1 eV for each Cu atom in our test against measurement. So it makes Cu₂O unstable against CuO and Cu, though the real one is stable.", "r²SCAN puts Cu's and Ag's filled d levels too high, so such a compound's gap is typically 0.8 to 1.5 eV too narrow, and can close."], "caution": "Some of these results are doubtful; see the notes after them.", "structure": {"cell": {"a": 3.307, "c": 17.318}, "sites": [["Cu", "3a", 0, 0, 0], ["In", "3b", 0, 0, 0.5], ["O", "6c", 0, 0, 0.1056]], "relaxed_in": "r²SCAN", "starting_structure": "a measured one from the Crystallography Open Database"}, "values": {"slope_at_300_K_meV_per_K": null, "zero_point_shift_meV": null, "shift_at_300_K_meV": null, "change_from_0_to_300_K_meV": null, "band_gap_at_300_K_in_r²SCAN_eV": null, "by_vibrations_at_a_fixed_lattice": {"slope_at_300_K_meV_per_K": -0.38, "zero_point_shift_meV": -199, "shift_at_300_K_meV": -273}, "valence_edge_at_a_fixed_lattice": {"at": "a point near k = (0.28, 0.37, 0.87)", "slope_at_300_K_meV_per_K": 0.11, "zero_point_shift_meV": 117, "shift_at_300_K_meV": 139}, "conduction_edge_at_a_fixed_lattice": {"at": "Γ", "slope_at_300_K_meV_per_K": -0.27, "zero_point_shift_meV": -82, "shift_at_300_K_meV": -135}, "frohlich_coupling": {"hole": 2.4, "electron": 0.83}, "frohlich_binding_meV": {"hole": 147, "electron": 51}, "frohlich_mass_m_e": {"hole": 4.1, "electron": 0.5}, "mean_electronic_permittivity": 5.0, "mean_static_permittivity": 8.1, "mean_polar_phonon_meV": 61, "mean_phonon_meV": 39, "rms_displacement_along_one_axis_pm": {"O": {"0 K": 5.3, "300 K": 8.5}, "Cu": {"0 K": 5.0, "300 K": 11.7}, "In": {"0 K": 3.4, "300 K": 8.0}}}, "ground_state": {"method": "r²SCAN", "program": "our DFT code", "energy_above_hull_meV_per_atom": 21, "band_gap_eV": 0.68, "magnetic_order": "none"}, "notes_on_the_results": {"notes": ["The thermal expansion is left out, since in the learned potential PET-OMAD, which relaxes the structure in place of DFT, some modes change so steeply with strain that the approximation fails by 300 K, as it does near a soft mode or in a very anharmonic crystal.", "Taken at face value it gives a mean linear coefficient of 2.6 × 10⁻⁶/K.", "Without the expansion there are no totals, and the values at a fixed lattice aren't those of a real crystal.", "Halving that mesh moves the shifts at 0 and 300 K by 12 and 9 meV, and the slope by 0.02 meV/K.", "In VASP's runs for the vibrations, the gap between the wave vectors of the ground state's edges is 0.70 eV before any shift."]}, "run_times": {"this_property": ["Our DFT code, r²SCAN single point (4 atoms, 500 k-points): 5 s on 4 vCPUs (AMD EPYC).", "Our DFT code, r²SCAN DFPT permittivity and Born charges with their ground state (4 atoms, 500 k-points, further k-points of its own for the field's response): 21 s on 4 vCPUs (AMD EPYC).", "The learned potential PET-OMAD, relaxation, and quasi-harmonic phonons in supercells (4-atom unit cell): 59 s on 4 vCPUs (AMD EPYC).", "Our DFT code, r²SCAN single point with band energies, 3 runs (4 atoms, 500 k-points): from 5 s (bands at 6 k-points) to 5 s (bands at 15 k-points) on 4 vCPUs (AMD EPYC), summing to 15 s."]}}